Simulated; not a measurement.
{"formula": "Tl2SrI8", "space_group": "C2/m", "property": "Bader charges", "method": {"name": "r²SCAN+rVV10, with Bader's analysis of the density", "program": "our DFT code", "known_error": "In our tests on over 100 crystals, our DFT code's and VASP's mean charges of an element differed by 0.01 e in the median, and by about 0.3 e at most, in perchlorates, where our DFT code's match a calculation with all the electrons."}, "notes": ["Sites are numbered by element in the order of the structure's list, and are given only where an element's atoms differ by 0.05 e or more.", "A Bader charge is not an oxidation state: in a salt it's usually smaller, and in an alloy it also counts how the atoms share the space.", "Our own script averages the atoms' charges, and gives any maximum of the density on a bond between two like atoms of a non-metal or metalloid to those atoms.", "The values leave out spin–orbit coupling.", "The remaining notes are on the crystal's structure and ground state.", "The gap of a halide in r²SCAN+rVV10 is typically 25 to 35% too narrow, by our tests.", "With spin–orbit coupling a gap in r²SCAN+rVV10 is usually too narrow, so it needn't be nearer the real one than the gap without."], "caution": "The crystal's structure or ground state is in some doubt; see the notes after the results.", "values": {"mean_charges_e": {"Tl": 0.76, "Sr": 1.55, "I": -0.38}, "charges_of_unlike_sites_e": {"I1": -0.42, "I2": -0.26, "I3": -0.42}, "mean_basin_volumes_Å3": {"Tl": 26.8, "Sr": 20.7, "I": 53.8}}, "structure": {"cell": {"a": 12.731, "b": 11.414, "c": 7.191, "beta": 91.46}, "sites": [["Tl", "4i", 0.228, 0, 0.6096], ["Sr", "2a", 0, 0, 0], ["I", "4i", 0.2302, 0, 0.2176], ["I", "4i", 0.4271, 0, 0.7671], ["I", "8j", 0.1071, 0.1947, 0.7282]], "relaxed_in": "r²SCAN+rVV10", "starting_structure": "a calculated one from the Alexandria database"}, "ground_state": {"method": "r²SCAN+rVV10", "program": "our DFT code", "energy_above_hull_meV_per_atom": 93, "magnetic_order": "none"}, "notes_on_the_results": {"notes": ["The basins leave out 3% of the cell, where the density is under 0.001 electrons per bohr³.", "The remaining notes are on the crystal's structure and ground state.", "The crystal's relaxation moved far from the starting structure."]}, "run_times": {"this_property": ["Our DFT code, r²SCAN+rVV10 single point with Bader charges (11 atoms, 90 k-points): 18 s on 16 vCPUs (Intel Xeon)."]}}